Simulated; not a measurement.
{"material": "amorphous Co₇₀B₂₃C₇", "nominal_atomic_percent": {"B": 23.0, "C": 7.0, "Co": 70.0}, "how_its_cells_were_made": "The learned potential PET-OMat-S 1.0 cooled 4 melts of about 100 atoms (starting temperature 2300 to 2500 K) at 64 to 70 K/ps, with its pressure corrected to DFT's, to 45% of their starting temperature, and then to 300 K in a few ps. VASP, in r²SCAN at one k-point, with collinear spin from a ferromagnetic start, then relaxed each glass's atoms and volume at 0 K. So fast a quench leaves more disorder than a real glass has, and the composition may really crystallise or unmix.", "cell": "Number 4 of 4. One cell's values scatter about the glass's.", "atoms_in_the_cell": {"B": 23, "C": 7, "Co": 71}, "structure": {"method": "A learned potential's quench, relaxed in r²SCAN by VASP.", "cubic_cell_side_angstrom": 9.748, "positions_angstrom": {"B": [[7.91, 6.69, 4.9], [6.43, 6.19, 9.47], [5.64, 5.08, 4.29], [2.95, 6.39, 2.68], [2.16, 6.68, 5.53], [8.48, 5.82, 3.27], [9.41, 4.12, 6.06], [5.01, 7.7, 6.45], [0.14, 1.21, 4.94], [7.79, 7.45, 9.52], [6.36, 2.09, 6.87], [2.79, 7.26, 8.77], [0.6, 8.15, 1.84], [1.18, 4.06, 2.61], [4.78, 3.66, 3.76], [3.62, 8.46, 0.41], [5.82, 6.25, 1.44], [3.81, 4.2, 9.39], [0.34, 8.8, 7.86], [3.25, 1.28, 2.65], [2.38, 3.28, 5.29], [8.38, 5.7, 6.37], [0.48, 9.71, 0.82]], "C": [[9.65, 2.88, 9.71], [5.35, 8.14, 3.72], [8.15, 0.37, 2.68], [0.34, 5.78, 8.43], [3.35, 0.45, 5.58], [5.13, 3.17, 6.76], [2.06, 1.89, 8.01]], "Co": [[7.89, 6.05, 1.3], [3.16, 8.39, 5.94], [5.24, 1.89, 3.05], [8.28, 9.72, 4.69], [6.18, 3.24, 5.12], [7.41, 3.98, 7.14], [4.26, 6.79, 4.57], [2.22, 5.31, 8.74], [1.98, 0.25, 7.08], [6.44, 9.39, 2.81], [0.49, 1.24, 8.89], [6.52, 6.57, 3.34], [2.93, 3.13, 3.32], [6.64, 4.03, 2.68], [5.38, 4.92, 7.98], [2.02, 1.12, 4.46], [8.18, 5.9, 8.36], [4.59, 0.78, 7.07], [4.66, 0.33, 1.31], [7.9, 3.77, 0.12], [0.17, 6.24, 5.06], [9.68, 3.96, 8.08], [0.51, 3.26, 4.35], [4.32, 6.34, 0.0], [8.42, 8.76, 1.38], [4.11, 4.5, 5.58], [4.06, 2.14, 5.22], [8.31, 2.28, 5.76], [6.48, 2.03, 1.05], [8.8, 1.54, 1.09], [4.26, 8.54, 8.26], [8.94, 7.8, 3.49], [7.86, 1.9, 8.41], [8.34, 9.32, 8.89], [1.46, 2.05, 1.75], [6.48, 8.18, 5.19], [4.11, 9.58, 3.9], [1.27, 7.15, 7.37], [2.19, 7.1, 1.01], [1.66, 4.81, 6.41], [1.82, 8.92, 9.21], [8.58, 7.81, 6.62], [0.32, 4.85, 0.5], [3.39, 1.06, 9.2], [3.32, 3.21, 7.49], [6.15, 0.89, 4.98], [0.69, 8.74, 5.38], [7.86, 2.09, 3.43], [0.59, 6.06, 2.49], [2.56, 4.74, 1.4], [6.28, 5.94, 6.03], [4.36, 7.69, 2.18], [6.97, 0.05, 6.94], [6.08, 8.16, 0.56], [5.98, 0.41, 9.04], [6.43, 7.66, 7.89], [8.94, 3.91, 2.37], [8.01, 4.57, 4.68], [2.37, 9.44, 1.81], [3.68, 6.34, 7.07], [1.0, 2.4, 6.52], [0.25, 0.24, 2.94], [4.04, 2.76, 1.14], [5.7, 4.4, 0.56], [9.26, 0.5, 6.85], [2.22, 5.25, 4.08], [1.89, 7.84, 3.61], [5.38, 2.64, 8.73], [4.51, 5.2, 2.57], [0.04, 7.3, 9.59], [1.91, 3.1, 9.47]]}}, "density": {"method": "The volume that VASP's r²SCAN gave after the learned potential's quench.", "known_error": "Against 31 measured amorphous metals it was 3% high on average, and its root-mean-square error in a change was 9%.", "g_per_cm3": 8.1}}